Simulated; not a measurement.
{"formula": "C6H14Cl2FeNO5", "space_group": "P-1", "property": "effective masses", "method": {"name": "r²SCAN+rVV10 without spin–orbit coupling or phonons, as the bare bands' conductivity masses, averaged over each edge's carriers at 300 K", "program": "The DFT code and BoltzTraP2 26.3.1", "known_error": "We have no test on magnets or on bands as narrow as its electrons' and holes', whose masses depend strongly on the functional, and whose real carriers often hop as small polarons."}, "notes": ["A carrier's mass is the harmonic mean over directions.", "The distance to the next band is the least at one k-point, among the states within 0.1 eV of the edge.", "The moments are held in their order, which a real crystal may have lost at 300 K. Another order, even of nearly the same energy, can halve or double a heavy mass.", "Values are capped at 50 mₑ. A heavier mass is only rough, and the interpolation's noise can make it far too light.", "Coordinates of k are in the reciprocal axes of the conventional cell.", "The remaining notes are on the crystal's structure and ground state.", "Without a U, the gap in r²SCAN+rVV10 of a compound with moments on an open d shell can be several times too narrow.", "r²SCAN+rVV10 can choose the wrong magnetic order, or give one to a crystal that really has none."], "caution": "Some of these results are doubtful; see the notes after them.", "structure": {"cell": {"a": 7.138, "b": 8.554, "c": 9.795, "alpha": 91.77, "beta": 98, "gamma": 94.03}, "sites": [["N", "2i", 0.0679, 0.2387, 0.3015], ["H", "2i", 0.0123, 0.2764, 0.2039], ["H", "2i", 0.0381, 0.8202, 0.5164], ["H", "2i", 0.0273, 0.3758, 0.9949], ["H", "2i", 0.0829, 0.4668, 0.3917], ["H", "2i", 0.1342, 0.9398, 0.664], ["H", "2i", 0.1107, 0.0177, 0.2151], ["H", "2i", 0.1623, 0.7204, 0.0001], ["H", "2i", 0.2237, 0.5962, 0.6254], ["H", "2i", 0.2473, 0.3386, 0.4752], ["H", "2i", 0.2462, 0.067, 0.3801], ["H", "2i", 0.2837, 0.422, 0.3144], ["H", "2i", 0.3232, 0.7294, 0.7613], ["H", "2i", 0.3102, 0.1591, 0.2308], ["H", "2i", 0.3693, 0.7619, 0.591], ["Fe", "2i", 0.374, 0.2378, 0.8334], ["C", "2i", 0.094, 0.8195, 0.6261], ["C", "2i", 0.1788, 0.3765, 0.3767], ["C", "2i", 0.1927, 0.111, 0.2802], ["C", "2i", 0.2614, 0.7201, 0.6526], ["C", "2i", 0.398, 0.9632, 0.9902], ["C", "2i", 0.4515, 0.4678, 0.0593], ["O", "2i", 0.0694, 0.645, 0.9465], ["O", "2i", 0.2766, 0.0308, 0.9132], ["O", "2i", 0.3591, 0.3378, 0.0373], ["O", "2i", 0.3708, 0.8405, 0.0534], ["O", "2i", 0.4747, 0.5514, 0.1691], ["Cl", "2i", 0.078, 0.2974, 0.7536], ["Cl", "2i", 0.462, 0.1412, 0.6386]], "relaxed_in": "r²SCAN+rVV10", "starting_structure": "a measured one from the Crystallography Open Database"}, "values": {"electron_mass_mₑ": "over 50", "electron_masses_by_direction_mₑ": {"at 6° from the normal to the bc plane": "over 50", "along c": "over 50", "at 2° from the normal to the ac plane": "over 50"}, "electron_density_of_states_mass_mₑ": 25, "effective_density_of_conduction_states_at_300_K_per_cm3": 3.2e+21, "conduction_bottom_at": "zone-boundary point k = (0, 0.5, 0)", "distance_to_the_next_conduction_band_of_its_spin_eV": 0.06, "hole_mass_mₑ": "over 50", "hole_masses_by_direction_mₑ": {"at 8° from b": 36, "at 12° from a": "over 50", "normal to the ab plane": "over 50"}, "hole_density_of_states_mass_mₑ": 14, "effective_density_of_valence_states_at_300_K_per_cm3": 1.4e+21, "valence_top_at": "Γ", "distance_to_the_next_valence_band_of_its_spin_eV": 0.33}, "ground_state": {"method": "r²SCAN+rVV10", "program": "dft", "energy_above_hull_meV_per_atom": 121, "magnetic_order": "antiferromagnetic"}, "notes_on_the_results": {"notes": ["The conduction band comes within 0.02 eV of its bottom at Γ too.", "Electrons, whose edge lies at the zone-boundary point k = (0, 0.5, 0): 960 mₑ at 6° from the normal to the bc plane, 1200 along c and 6000 at 2° from the normal to the ac plane, with a harmonic mean of 1500. Their band comes within 0.02 eV of that edge at Γ, where the gap counts as direct. Their density-of-states mass, with all bands and valleys, is 25.4 mₑ. At the edge's own wavevector, the next band of its spin lies 0.07 eV higher. Among the states within 0.1 eV of the edge, that vertical distance falls to about 0.06 eV.", "Holes, whose edge lies at Γ: 35.6 mₑ at 8° from b, 59 at 12° from a and 1000 normal to the ab plane, with a harmonic mean of 65. Their density-of-states mass, with all bands and valleys, is 14.4 mₑ. At the edge's own wavevector, the next band of its spin lies 0.43 eV lower. Among the states within 0.1 eV of the edge, that vertical distance falls to about 0.33 eV.", "The gap of these bands, 1.98 eV, is well under HSE06's, 3.63, but HSE06 can overstate the gaps of such compounds, so either may be the nearer.", "The remaining notes are on the crystal's structure and ground state.", "Its volume ends 6% smaller than in the measured structure from which it began. The calculation leaves out thermal and zero-point expansion."]}, "run_times": {"this_property": ["r²SCAN+rVV10 single point with band energies, 5 runs (58 atoms, 72 k-points, spin-polarised): from 65 s (bands at 2 k-points) to 4.6 min (bands at 320 k-points) on 16 vCPUs (AMD EPYC), summing to 13 min.", "BoltzTraP2, band interpolation and Boltzmann transport (58 atoms, 10 bands, 50 irreducible k-points): 6 s on 4 vCPUs (AMD EPYC).", "Together these used 3.6 vCPU-hours."]}}